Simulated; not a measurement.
{"formula": "HfZrO4", "space_group": "P2_1", "property": "a dopant's or impurity's charge states, levels and formation energy", "of": {"defect": "interstitial Pd"}, "series": ["Guests between the atoms in HfZrO4 (P2_1)", "Pd between the atoms in different crystals"], "results": {"r²SCAN": {"method": {"name": "r²SCAN supercell at one k-point, searched from several starting structures in PBEsol, corrected for its size, and set against HSE06's band edges, with the energies of the states that are stable or nearly so from a larger supercell of 192 atoms", "program": "VASP 6.6.1 for the supercells and the alignment of the band edges, and our DFT code for the host's permittivities, gap in HSE06 and competing phases, with our own scripts for the search, the relaxations and the size correction", "known_error": "As it's run here, against 10 measured levels of interstitials (all in Si or Ge), this method was 0.08 eV off on average, or 7% of the gap (18% at worst), where guessing mid-gap is 27% off. Any that it didn't find in the gap (2) count as at its edge. That passed our mark. As it's run here, against 33 measured levels of 4d and 5d metals on a site (21 in Si or Ge), this method was 0.18 eV off on average, or 14% of the gap (35% at worst), and mostly too high, where guessing mid-gap is 26% off. Any that it didn't find in the gap (5) count as at its edge. That passed our mark. The tests of the method as it's run here weren't blind: the calculation, and our rules for which values count, were refined after results on those cases had been seen, though nothing was fitted to them. Formation energies were checked only for 8 interstitial 3d metals in Si, and were 0.43 eV (16%) from measured ones on average, and mostly too low.", "formation_energies": "They are VASP's, all shifted by under 0.01 eV, which is our DFT code's difference from it on single points at a charge of 0, each with its own elements. That is because VASP's PAW files here are lighter."}, "values": {"host_band_gap_in_HSE06_eV": 5.71, "stable_charges": [4, 3, 2, 1, 0, -2, -3, -4], "further_charges_may_be_stable": true, "transition_levels": [{"charges": "+4/+3", "above_valence_band_eV": 1.21, "below_conduction_band_eV": 4.49}, {"charges": "+3/+2", "above_valence_band_eV": 1.24, "below_conduction_band_eV": 4.47}, {"charges": "+2/+1", "above_valence_band_eV": 2.53, "below_conduction_band_eV": 3.18}, {"charges": "+1/0", "above_valence_band_eV": 2.78, "below_conduction_band_eV": 2.93}, {"charges": "0/-2", "above_valence_band_eV": 4.37, "below_conduction_band_eV": 1.34}, {"charges": "-2/-3", "above_valence_band_eV": 5.01, "below_conduction_band_eV": 0.69}, {"charges": "-3/-4", "above_valence_band_eV": 5.14, "below_conduction_band_eV": 0.57}], "formation_energy_with_fermi_level_at_valence_band_top_eV": {"+4": -2.48, "+3": -1.26, "+2": -0.03, "+1": 2.5, "0": 5.28, "-1": 10.05, "-2": 14.01, "-3": 19.02, "-4": 24.16}, "formation_energy_with_fermi_level_in_mid_gap_eV": 5.28, "growth_for_these_energies": {"favours_the_defect": "most", "chemical_potentials_from_elements_at_0_K_eV": {"Pd": 0.0}, "in_equilibrium_with": ["elemental Pd"]}, "unpaired_electrons": {"+4": 0, "+3": 1, "+2": 0, "+1": 1, "0": 0, "-2": 0, "-3": 1, "-4": 0}, "capture_of_a_carrier": {"charge_before": 1, "captures": "electron", "zero_phonon_line_eV": 2.93, "relaxation_energy_eV": 1.33, "mean_phonon_energy_meV": 52, "huang_rhys_factor": null, "classical_barrier_to_nonradiative_capture_eV": 0.48, "emission_peak_if_radiative_eV": 1.6, "emission_width_at_300_K_eV": 0.71}}, "bader_charges": {"method": "Bader's partition of r²SCAN's density in our DFT code, on VASP's structures and spins, in units of e. They are usually much smaller than formal charges.", "by_the_cell's_charge": {"+4": {"guest": 1.36, "nearest_neighbours": [{"element": "O", "count": 6, "mean_charge": -1.17, "in_the_perfect_crystal": -1.36}]}, "+3": {"guest": 1.05, "nearest_neighbours": [{"element": "O", "count": 6, "mean_charge": -1.22, "in_the_perfect_crystal": -1.36}]}, "+2": {"guest": 0.77, "nearest_neighbours": [{"element": "O", "count": 4, "mean_charge": -1.23, "in_the_perfect_crystal": -1.36}]}, "+1": {"guest": 0.46, "nearest_neighbours": [{"element": "O", "count": 5, "mean_charge": -1.3, "in_the_perfect_crystal": -1.36}]}, "0": {"guest": 0.1, "nearest_neighbours": [{"element": "Hf", "count": 2, "mean_charge": 2.59, "in_the_perfect_crystal": 2.74}, {"element": "Zr", "count": 1, "mean_charge": 2.61, "in_the_perfect_crystal": 2.69}, {"element": "O", "count": 4, "mean_charge": -1.3, "in_the_perfect_crystal": -1.35}]}, "−2": {"guest": -0.75, "nearest_neighbours": [{"element": "Hf", "count": 1, "mean_charge": 2.52, "in_the_perfect_crystal": 2.74}, {"element": "Zr", "count": 3, "mean_charge": 2.52, "in_the_perfect_crystal": 2.69}, {"element": "O", "count": 6, "mean_charge": -1.36, "in_the_perfect_crystal": -1.36}]}, "−3": {"guest": -0.95, "nearest_neighbours": [{"element": "Hf", "count": 1, "mean_charge": 2.49, "in_the_perfect_crystal": 2.74}, {"element": "Zr", "count": 3, "mean_charge": 2.43, "in_the_perfect_crystal": 2.69}, {"element": "O", "count": 6, "mean_charge": -1.36, "in_the_perfect_crystal": -1.36}]}, "−4": {"guest": -1.17, "nearest_neighbours": [{"element": "Hf", "count": 1, "mean_charge": 2.45, "in_the_perfect_crystal": 2.74}, {"element": "Zr", "count": 2, "mean_charge": 2.33, "in_the_perfect_crystal": 2.69}, {"element": "O", "count": 3, "mean_charge": -1.36, "in_the_perfect_crystal": -1.36}]}}}, "second_code": {"method": "Our DFT code repeated the stable states in r²SCAN as single points on VASP's structures and spins, with its own PAW files and its own energies of the elements. It then searched each for a lower electronic state, with the spin free and the atoms held. The structures, the band edges, any change in a larger supercell and any hydrogen-like estimate are taken from the first calculation, so those aren't checked.", "levels_above_valence_band": {"(+4/+3)": {"VASP_eV": 1.21, "dft_eV": 1.21, "difference_as_percent_of_the_gap": 0.0}, "(+3/+2)": {"VASP_eV": 1.24, "dft_eV": 1.24, "difference_as_percent_of_the_gap": 0.1}, "(+2/+1)": {"VASP_eV": 2.53, "dft_eV": 2.51, "difference_as_percent_of_the_gap": -0.4}, "(+1/0)": {"VASP_eV": 2.78, "dft_eV": 2.79, "difference_as_percent_of_the_gap": 0.3}, "(0/−2)": {"VASP_eV": 4.37, "dft_eV": 4.35, "difference_as_percent_of_the_gap": -0.3}, "(−2/−3)": {"VASP_eV": 5.01, "dft_eV": 5.04, "difference_as_percent_of_the_gap": 0.5}, "(−3/−4)": {"VASP_eV": 5.14, "dft_eV": 5.15, "difference_as_percent_of_the_gap": 0.2}}, "formation_energy_from_the_elements_in_mid_gap": {"VASP_eV": 5.28, "dft_eV": 5.28, "difference_as_percent": 0.0}, "search_by_charge": {"+4": "It found no state more than 0.05 eV lower.", "+3": "It found no state more than 0.05 eV lower.", "+2": "It found no state more than 0.05 eV lower.", "+1": "It found no state more than 0.05 eV lower.", "0": "It found no state more than 0.05 eV lower.", "−2": "It found no state more than 0.05 eV lower.", "−3": "It found no state more than 0.05 eV lower.", "−4": "It found no state more than 0.05 eV lower."}}, "g0w0": {"method": "Our DFT code ran G₀W₀ from r²SCAN, without spin–orbit coupling, on the host's own cell, with a k-mesh of 3×3×3, and on the defect's closed shells, with the supercell's 96 sites and one k-point. A closed shell's quasiparticle gives the level with the atoms held, and our own code corrects that for the cell's size, taking its charge as a point. VASP's energy of the relaxation that follows is added where an electron leaves, and subtracted where one arrives. A level that takes several electrons at once is the mean of its steps. These levels weren't converged in the cell's size or checked against measurements, and a d or f level can depend strongly on the functional from which G₀W₀ starts.", "host's_gap_eV": 6.01, "levels": {"(+4/+3)": {"r²SCAN's_level_as_percent_of_HSE06's_gap": 21, "G₀W₀'s_level_above_its_valence_band_eV": 1.12, "as_percent_of_its_gap": 19, "steps": [{"from_charge": 4, "to_charge": 3, "G₀W₀'s_level_with_the_atoms_held_eV": 2.92, "r²SCAN's_relaxation_energy_eV": 1.37, "change_in_a_larger_supercell_eV": -0.43}]}, "(+3/+2)": {"r²SCAN's_level_as_percent_of_HSE06's_gap": 22, "G₀W₀'s_level_above_its_valence_band_eV": 1.11, "as_percent_of_its_gap": 18, "steps": [{"from_charge": 2, "to_charge": 3, "G₀W₀'s_level_with_the_atoms_held_eV": 0.25, "r²SCAN's_relaxation_energy_eV": 0.98, "change_in_a_larger_supercell_eV": -0.13}]}, "(+2/+1)": {"r²SCAN's_level_as_percent_of_HSE06's_gap": 44, "G₀W₀'s_level_above_its_valence_band_eV": 2.46, "as_percent_of_its_gap": 41, "steps": [{"from_charge": 2, "to_charge": 1, "G₀W₀'s_level_with_the_atoms_held_eV": 3.71, "r²SCAN's_relaxation_energy_eV": 1.21, "change_in_a_larger_supercell_eV": -0.04}]}, "(+1/0)": {"r²SCAN's_level_as_percent_of_HSE06's_gap": 49, "G₀W₀'s_level_above_its_valence_band_eV": 2.81, "as_percent_of_its_gap": 47, "steps": [{"from_charge": 0, "to_charge": 1, "G₀W₀'s_level_with_the_atoms_held_eV": 1.43, "r²SCAN's_relaxation_energy_eV": 1.4, "change_in_a_larger_supercell_eV": -0.01}]}, "(0/−2)": {"r²SCAN's_level_as_percent_of_HSE06's_gap": 76, "no_value_in_G₀W₀": "Some of the charge went to a band."}, "(−2/−3)": {"r²SCAN's_level_as_percent_of_HSE06's_gap": 88, "G₀W₀'s_level_above_its_valence_band_eV": 5.22, "as_percent_of_its_gap": 87, "steps": [{"from_charge": -2, "to_charge": -3, "G₀W₀'s_level_with_the_atoms_held_eV": 5.85, "r²SCAN's_relaxation_energy_eV": 0.62}]}, "(−3/−4)": {"r²SCAN's_level_as_percent_of_HSE06's_gap": 90, "G₀W₀'s_level_above_its_valence_band_eV": 5.3, "as_percent_of_its_gap": 88, "steps": [{"from_charge": -4, "to_charge": -3, "G₀W₀'s_level_with_the_atoms_held_eV": 4.71, "r²SCAN's_relaxation_energy_eV": 0.63, "change_in_a_larger_supercell_eV": -0.04}]}}}}, "HSE06": {"method": {"name": "HSE06 supercell at one k-point, with the atoms relaxed from where r²SCAN left them after a search in PBEsol, and corrected for its size, with r²SCAN's changes of energy in a larger supercell of 192 atoms", "program": "Our DFT code, after the semilocal runs in VASP 6.6.1, with our own scripts for the search, the relaxations and the size correction", "known_error": "As it's run here, against 9 measured levels of interstitials (all in Si or Ge), this method was 0.13 eV off on average, or 12% of the gap (28% at worst), where guessing mid-gap is 26% off. Any that it didn't find in the gap (2) count as at its edge. That missed our pass mark, since it lacked over a fifth of the levels. It gave no value for 1 more. As it's run here, against 33 measured levels of 4d and 5d metals on a site (21 in Si or Ge), this method was 0.12 eV off on average, or 10% of the gap (32% at worst), and mostly too high, where guessing mid-gap is 26% off. Any that it didn't find in the gap (6) count as at its edge. That passed our mark. The tests of the method as it's run here weren't blind: the calculation, and our rules for which values count, were refined after results on those cases had been seen, though nothing was fitted to them."}, "values": {"host_band_gap_eV": 5.74, "stable_charges": [4, 2, 1, 0, -2, -3, -4], "further_charges_may_be_stable": true, "transition_levels": [{"charges": "+4/+2", "above_valence_band_eV": 1.18, "below_conduction_band_eV": 4.55}, {"charges": "+2/+1", "above_valence_band_eV": 2.52, "below_conduction_band_eV": 3.22}, {"charges": "+1/0", "above_valence_band_eV": 2.94, "below_conduction_band_eV": 2.8}, {"charges": "0/-2", "above_valence_band_eV": 4.48, "below_conduction_band_eV": 1.25}, {"charges": "-2/-3", "above_valence_band_eV": 5.16, "below_conduction_band_eV": 0.58}, {"charges": "-3/-4", "above_valence_band_eV": 5.21, "below_conduction_band_eV": 0.52}], "capture_of_a_carrier": {"charge_before": 0, "captures": "hole", "zero_phonon_line_eV": 2.94, "relaxation_energy_eV": 1.65, "mean_phonon_energy_meV": 42, "huang_rhys_factor": null, "classical_barrier_to_nonradiative_capture_eV": 0.25, "emission_peak_if_radiative_eV": 1.29, "emission_width_at_300_K_eV": 0.75}}}, "DD-RSH-CAM": {"method": {"name": "DD-RSH-CAM supercell at one k-point, with the atoms relaxed from where r²SCAN left them after a search in PBEsol, and corrected for its size, with r²SCAN's changes of energy in a larger supercell of 192 atoms", "program": "Our DFT code, after the semilocal runs in VASP 6.6.1, with our own scripts for the search, the relaxations and the size correction", "known_error": "As it's run here, against 9 measured levels of interstitials (all in Si or Ge), this method was 0.23 eV off on average, or 20% of the gap (54% at worst), and mostly too high, where guessing mid-gap is 26% off. Any that it didn't find in the gap (2) count as at its edge. That missed our pass mark, since it lacked over a fifth of the levels. It gave no value for 1 more. As it's run here, against 31 measured levels of 4d and 5d metals on a site (21 in Si or Ge), this method was 0.17 eV off on average, or 13% of the gap (32% at worst), and mostly too high, where guessing mid-gap is 25% off. Any that it didn't find in the gap (6) count as at its edge. That passed our mark. It gave no value for 2 more. The tests of the method as it's run here weren't blind: the calculation, and our rules for which values count, were refined after results on those cases had been seen, though nothing was fitted to them."}, "values": {"host_band_gap_eV": 6.72, "stable_charges": [4, 2, 1, 0, -2, -3, -4], "further_charges_may_be_stable": true, "transition_levels": [{"charges": "+4/+2", "above_valence_band_eV": 1.8, "below_conduction_band_eV": 4.92}, {"charges": "+2/+1", "above_valence_band_eV": 3.06, "below_conduction_band_eV": 3.66}, {"charges": "+1/0", "above_valence_band_eV": 3.77, "below_conduction_band_eV": 2.95}, {"charges": "0/-2", "above_valence_band_eV": 5.16, "below_conduction_band_eV": 1.56}, {"charges": "-2/-3", "above_valence_band_eV": 5.84, "below_conduction_band_eV": 0.88}, {"charges": "-3/-4", "above_valence_band_eV": 5.9, "below_conduction_band_eV": 0.83}], "capture_of_a_carrier": {"charge_before": 2, "captures": "electron", "zero_phonon_line_eV": 3.66, "relaxation_energy_eV": 1.43, "mean_phonon_energy_meV": 75, "huang_rhys_factor": 18.9, "classical_barrier_to_nonradiative_capture_eV": 0.87, "emission_peak_if_radiative_eV": 2.23, "emission_width_at_300_K_eV": 0.81}}}}, "agreement": "The functionals r²SCAN, HSE06 and DD-RSH-CAM agree that this defect can turn positive (a donor level) or negative (an acceptor level), but not on its charges: in r²SCAN it is stable at a charge of +4, +3, +2, +1, 0, −2, −3 and −4; in HSE06 and DD-RSH-CAM at +4, +2, +1, 0, −2, −3 and −4. A level counts here however deep it is, and needn't dope the crystal. Further charges may be stable in each. Of the levels that can be compared, (+1/0) differs most: r²SCAN, HSE06 and DD-RSH-CAM put it 49%, 51% and 56% of the way up their gaps, and differ by 7% of the gap. These results aren't independent: the hybrids start from r²SCAN's structures and spins, or from each other's, and try no other charge, and r²SCAN takes HSE06's band edges.", "formation_energy_from_the_elements_in_mid_gap": {"about": "The guest comes from its element at 0 K, and any atom that it replaces returns to its own, so no compound limits their chemical potentials. The Fermi level is in the middle of HSE06's gap, and each method has its own lowest charge there. The elements have r²SCAN's structures and magnetic orders in each method, but for weak moments and moves worth under 0.05 eV, and any change that r²SCAN found in a larger supercell is added in each. Unless it's noted otherwise, the r²SCAN and rev-vdW-DF2 values are VASP's, shifted by our DFT code's difference from it on single points in r²SCAN. The HSE06 value comes from the same code and supercells as its levels, with no dispersion forces. The rev-vdW-DF2 value comes from single points in VASP on r²SCAN's structures and spins, at each charge within 0.5 eV of the lowest in r²SCAN. HSE06's and rev-vdW-DF2's formation energies haven't been checked against measurements. The charge in mid-gap is 0 in r²SCAN, +1 in HSE06, 0 in rev-vdW-DF2. HSE06's value rests on elemental Pd, and a hybrid is poorly suited to a metal with partly filled d bands.", "r²SCAN": {"program": "VASP, shifted towards our DFT code", "charge": 0, "energy_eV": 5.28}, "HSE06": {"program": "our DFT code", "charge": 1, "energy_eV": 5.07, "by_charge_with_fermi_level_at_valence_band_top_eV": {"+4": -2.68, "+2": -0.32, "+1": 2.2, "0": 5.13, "−2": 14.1, "−3": 19.26, "−4": 24.47}}, "rev-vdW-DF2": {"program": "VASP, shifted towards our DFT code", "charge": 0, "energy_eV": 5.14}, "agreement": {"on_the_sign": "they agree", "spread_eV": 0.21, "spread_as_percent_of_the_mean_size": 4}}, "explaining_quantities": {"about": "These are for the first supercell, and the charges that came out stable, except those whose energy is only an estimate. Each functional relaxes from the last one's structure, and stops once it's predicted to gain under 8 meV more (16 in r²SCAN, after its first step), so distances may be a few hundredths of an Å off its own minimum, or still the last one's. One k-point can split bonds that should be equal, by as much as 6% for a soft centre in a narrow gap, and so a splitting of that size doesn't show a real distortion. A guest's move off its site may be false too. Orbitals are Kohn–Sham ones at the supercell's one k-point, which misses the band edges, and count from that functional's own valence-band top with no correction for the cell's charge, so they aren't transition levels. The nearest atoms needn't all be bonded.", "host_band_edges_on_r²SCAN's_structure_with_the_mean_potentials_aligned": {"r²SCAN": {"valence_band_top_eV": 0.0, "conduction_band_bottom_eV": 4.57}, "HSE06": {"valence_band_top_eV": -0.73, "conduction_band_bottom_eV": 4.98}}, "host_static_permittivity_in_r²SCAN_principal_values": [20.5, 24.6, 25.8], "r²SCAN": {"moments_and_shares": "within VASP's atomic spheres", "by_charge": {"+4": {"nearest_atoms_Å": {"O": [1.95, 1.96, 1.99, 1.99, 1.99, 2.01]}, "largest_move_of_a_host_atom_Å": 0.77, "the_cell's_moment_μB": 0, "highest_filled_orbital": {"eV": -0.11, "percent_on_the_guest": 0}, "lowest_empty_orbital": {"eV": 2.07, "percent_on_the_guest": 50}}, "+3": {"nearest_atoms_Å": {"O": [1.95, 1.97, 1.99, 2.03, 2.2, 2.34]}, "largest_move_of_a_host_atom_Å": 0.4, "the_cell's_moment_μB": 1, "moment_on_the_guest_μB": 0.48, "highest_filled_orbital": {"eV": 0.46, "percent_on_the_guest": 44}, "lowest_empty_orbital": {"eV": 1.58, "percent_on_the_guest": 52}}, "+2": {"no_atom_moved_in_this_functional": true, "nearest_atoms_Å": {"O": [1.95, 1.96, 1.99, 2.02, 2.38]}, "largest_move_of_a_host_atom_Å": 0.32, "the_cell's_moment_μB": 0, "highest_filled_orbital": {"eV": 0.57, "percent_on_the_guest": 46}, "lowest_empty_orbital": {"eV": 2.57, "percent_on_the_guest": 54}}, "+1": {"nearest_atoms_Å": {"O": [2.04, 2.06, 2.15, 2.17, 2.38]}, "largest_move_of_a_host_atom_Å": 0.33, "the_cell's_moment_μB": 1, "moment_on_the_guest_μB": 0.61, "highest_filled_orbital": {"eV": 1.62, "percent_on_the_guest": 54}, "lowest_empty_orbital": {"eV": 2.83, "percent_on_the_guest": 60}}, "0": {"nearest_atoms_Å": {"O": [2.14, 2.15, 2.24, 2.3], "Hf": [2.46, 2.47], "Zr": [2.58]}, "largest_move_of_a_host_atom_Å": 0.81, "the_cell's_moment_μB": 0, "highest_filled_orbital": {"eV": 1.42, "percent_on_the_guest": 64}, "lowest_empty_orbital": {"eV": 4.5, "percent_on_the_guest": 10}}, "-2": {"nearest_atoms_Å": {"O": [2.39, 2.42, 2.64, 2.66, 2.67, 2.86], "Zr": [2.39, 2.58, 2.87], "Hf": [2.59]}, "largest_move_of_a_host_atom_Å": 2.89, "the_cell's_moment_μB": 0, "highest_filled_orbital": {"eV": 2.12, "percent_on_the_guest": 35}, "lowest_empty_orbital": {"eV": 4.27, "percent_on_the_guest": 15}}, "-3": {"nearest_atoms_Å": {"Zr": [2.37, 2.57, 2.86], "O": [2.39, 2.51, 2.55, 2.8, 2.86, 2.88], "Hf": [2.5]}, "largest_move_of_a_host_atom_Å": 2.9, "the_cell's_moment_μB": 1, "moment_on_the_guest_μB": 0.11, "highest_filled_orbital": {"eV": 3.65, "percent_on_the_guest": 19}, "lowest_empty_orbital": {"eV": 4.24, "percent_on_the_guest": 16}}, "-4": {"nearest_atoms_Å": {"Zr": [2.34, 2.54, 2.9], "O": [2.36, 2.52, 2.54, 2.92], "Hf": [2.46]}, "largest_move_of_a_host_atom_Å": 2.89, "the_cell's_moment_μB": 0, "highest_filled_orbital": {"eV": 3.69, "percent_on_the_guest": 19}, "lowest_empty_orbital": {"eV": 4.56, "percent_on_the_guest": 2}}}}, "HSE06": {"moments_and_shares": "Hirshfeld's and Voronoi's, in our DFT code", "by_charge": {"+4": {"nearest_atoms_Å": {"O": [1.93, 1.94, 1.96, 1.97, 1.97, 1.98]}, "largest_move_of_a_host_atom_Å": 0.8, "the_cell's_moment_μB": 0, "highest_filled_orbital": {"eV": -0.11, "percent_on_the_guest": 0}, "lowest_empty_orbital": {"eV": 3.49, "percent_on_the_guest": 43}}, "+2": {"nearest_atoms_Å": {"O": [1.94, 1.95, 1.98, 2.01, 2.39]}, "largest_move_of_a_host_atom_Å": 0.33, "the_cell's_moment_μB": 0, "highest_filled_orbital": {"eV": 0.55, "percent_on_the_guest": 35}, "lowest_empty_orbital": {"eV": 4.02, "percent_on_the_guest": 47}}, "+1": {"nearest_atoms_Å": {"O": [2.03, 2.05, 2.15, 2.17, 2.37]}, "largest_move_of_a_host_atom_Å": 0.33, "the_cell's_moment_μB": 1, "moment_on_the_guest_μB": 0.63, "highest_filled_orbital": {"eV": 1.54, "percent_on_the_guest": 44}, "lowest_empty_orbital": {"eV": 4.24, "percent_on_the_guest": 52}}, "0": {"nearest_atoms_Å": {"O": [2.15, 2.15, 2.23, 2.3], "Hf": [2.46, 2.49], "Zr": [2.57]}, "largest_move_of_a_host_atom_Å": 0.8, "the_cell's_moment_μB": 0, "highest_filled_orbital": {"eV": 1.47, "percent_on_the_guest": 55}, "lowest_empty_orbital": {"eV": 5.69, "percent_on_the_guest": 6}}, "-2": {"nearest_atoms_Å": {"O": [2.38, 2.4, 2.63, 2.65, 2.65, 2.86], "Zr": [2.39, 2.58, 2.87], "Hf": [2.61]}, "largest_move_of_a_host_atom_Å": 2.9, "the_cell's_moment_μB": 0, "highest_filled_orbital": {"eV": 2.69, "percent_on_the_guest": 32}, "lowest_empty_orbital": {"eV": 5.38, "percent_on_the_guest": 14}}, "-3": {"nearest_atoms_Å": {"O": [2.37, 2.49, 2.55, 2.79, 2.84, 2.88], "Zr": [2.38, 2.56, 2.86, 2.96], "Hf": [2.52]}, "largest_move_of_a_host_atom_Å": 2.9, "the_cell's_moment_μB": 1, "moment_on_the_guest_μB": 0.13, "highest_filled_orbital": {"eV": 4.29, "percent_on_the_guest": 18}, "lowest_empty_orbital": {"eV": 5.31, "percent_on_the_guest": 15}}, "-4": {"nearest_atoms_Å": {"Zr": [2.34, 2.54, 2.9], "O": [2.35, 2.52, 2.53, 2.91], "Hf": [2.47]}, "largest_move_of_a_host_atom_Å": 2.89, "the_cell's_moment_μB": 0, "highest_filled_orbital": {"eV": 4.28, "percent_on_the_guest": 18}, "lowest_empty_orbital": {"eV": 5.73, "percent_on_the_guest": 2}}}}, "DD-RSH-CAM": {"moments_and_shares": "Hirshfeld's and Voronoi's, in our DFT code", "by_charge": {"+4": {"nearest_atoms_Å": {"O": [1.93, 1.94, 1.95, 1.96, 1.97, 1.97]}, "largest_move_of_a_host_atom_Å": 0.78, "the_cell's_moment_μB": 0, "highest_filled_orbital": {"eV": -0.11, "percent_on_the_guest": 0}, "lowest_empty_orbital": {"eV": 4.66, "percent_on_the_guest": 43}}, "+2": {"nearest_atoms_Å": {"O": [1.94, 1.95, 1.98, 2.0, 2.39]}, "largest_move_of_a_host_atom_Å": 0.34, "the_cell's_moment_μB": 0, "highest_filled_orbital": {"eV": 0.56, "percent_on_the_guest": 33}, "lowest_empty_orbital": {"eV": 5.27, "percent_on_the_guest": 47}}, "+1": {"nearest_atoms_Å": {"O": [2.05, 2.05, 2.15, 2.16, 2.38]}, "largest_move_of_a_host_atom_Å": 0.3, "the_cell's_moment_μB": 1, "moment_on_the_guest_μB": 0.68, "highest_filled_orbital": {"eV": 1.44, "percent_on_the_guest": 40}, "lowest_empty_orbital": {"eV": 5.72, "percent_on_the_guest": 49}}, "0": {"nearest_atoms_Å": {"O": [2.15, 2.17, 2.24, 2.3], "Hf": [2.46, 2.48], "Zr": [2.56]}, "largest_move_of_a_host_atom_Å": 0.8, "the_cell's_moment_μB": 0, "highest_filled_orbital": {"eV": 1.5, "percent_on_the_guest": 53}, "lowest_empty_orbital": {"eV": 6.67, "percent_on_the_guest": 5}}, "-2": {"nearest_atoms_Å": {"O": [2.39, 2.4, 2.6, 2.65, 2.68, 2.86], "Zr": [2.39, 2.57, 2.89], "Hf": [2.6]}, "largest_move_of_a_host_atom_Å": 2.88, "the_cell's_moment_μB": 0, "highest_filled_orbital": {"eV": 3.09, "percent_on_the_guest": 33}, "lowest_empty_orbital": {"eV": 6.34, "percent_on_the_guest": 14}}, "-3": {"nearest_atoms_Å": {"Zr": [2.38, 2.55, 2.87, 2.96], "O": [2.38, 2.48, 2.56, 2.8, 2.82, 2.89], "Hf": [2.52]}, "largest_move_of_a_host_atom_Å": 2.88, "the_cell's_moment_μB": 1, "moment_on_the_guest_μB": 0.13, "highest_filled_orbital": {"eV": 4.68, "percent_on_the_guest": 18}, "lowest_empty_orbital": {"eV": 6.27, "percent_on_the_guest": 15}}, "-4": {"nearest_atoms_Å": {"Zr": [2.35, 2.52, 2.92], "O": [2.36, 2.51, 2.53, 2.93], "Hf": [2.48]}, "largest_move_of_a_host_atom_Å": 2.87, "the_cell's_moment_μB": 0, "highest_filled_orbital": {"eV": 4.71, "percent_on_the_guest": 18}, "lowest_empty_orbital": {"eV": 6.71, "percent_on_the_guest": 2}}}}}, "structure": {"host": {"relaxed_in": "r²SCAN", "relaxed_by": "our DFT code", "cell": {"a": 5.051, "b": 5.078, "c": 5.266, "beta": 90.03}, "sites": [["Hf", "2a", 0.2324, 0, 0.032], ["Zr", "2a", 0.234, 0.501, 0.4687], ["O", "2a", 0.0368, 0.2497, 0.7328], ["O", "2a", 0.0386, 0.7501, 0.7708], ["O", "2a", 0.428, 0.1385, 0.3663], ["O", "2a", 0.4337, 0.6431, 0.1328]], "starting_structure": "an ordered model of a disordered alloy, made by putting other elements into a structure from the Materials Project or the Crystallography Open Database and relaxing it with the learned potential PET-OMat"}, "defect_in_r²SCAN": {"supercell_vectors_Å": [[-0.005, 0.0, 10.532], [10.099, 0.0, 5.265], [-0.002, 10.155, 5.266]], "the_16_nearest_atoms_from_the_guest_by_charge_Å": {"+4": [["O", -0.95, 1.01, -1.37], ["O", 1.24, 1.5, 0.27], ["O", 1.14, -0.93, -1.33], ["O", -1.4, -1.41, -0.08], ["O", 1.31, -0.89, 1.21], ["O", -1.37, 0.8, 1.23], ["Zr", 0.14, 0.07, 2.69], ["Hf", -2.75, 0.23, -0.62], ["Hf", 2.78, 0.19, -0.57], ["Hf", -0.06, -2.73, -0.96], ["O", 1.51, 1.48, -2.21], ["Hf", 0.25, 2.88, -1.01], ["Zr", 0.18, 0.17, -3.22], ["O", -0.84, -1.68, -2.64], ["O", -0.9, -1.72, 2.73], ["O", 1.26, -3.55, 0.38]], "+3": [["O", -0.99, 1.07, -1.3], ["O", 1.33, -0.89, 1.15], ["O", 1.2, 1.52, 0.46], ["O", -1.4, -1.47, 0.02], ["O", -1.51, 0.85, 1.36], ["O", 1.44, -1.02, -1.54], ["Zr", 0.18, 0.22, 2.61], ["Hf", 0.12, -2.59, -0.9], ["Hf", 2.75, 0.2, -0.42], ["Hf", -2.74, 0.28, -0.44], ["O", 1.48, 1.52, -2.06], ["Hf", 0.24, 2.91, -0.84], ["O", -0.79, -1.63, -2.54], ["Zr", 0.19, 0.22, -3.13], ["O", -0.81, -1.6, 2.83], ["O", 1.23, -3.52, 0.57]], "+2": [["O", 1.34, -0.91, 1.08], ["O", -0.98, 1.12, -1.28], ["O", 1.19, 1.52, 0.51], ["O", -1.37, -1.48, 0.03], ["O", -1.62, 0.93, 1.48], ["Zr", 0.16, 0.27, 2.55], ["Hf", 0.25, -2.49, -0.91], ["O", 1.69, -1.11, -1.76], ["Hf", -2.69, 0.32, -0.39], ["Hf", 2.71, 0.19, -0.42], ["O", 1.51, 1.52, -2.01], ["Hf", 0.25, 2.92, -0.79], ["O", -0.73, -1.59, -2.53], ["Zr", 0.23, 0.24, -3.1], ["O", -0.77, -1.58, 2.83], ["O", 1.25, -3.51, 0.59]], "+1": [["O", -0.98, 1.23, -1.3], ["O", 1.46, -0.91, 1.13], ["O", -1.43, -1.61, 0.14], ["O", 1.3, 1.61, 0.66], ["O", -1.55, 0.96, 1.53], ["Zr", 0.26, 0.29, 2.55], ["Hf", 0.28, -2.46, -0.8], ["O", 1.75, -1.08, -1.68], ["Hf", -2.63, 0.34, -0.33], ["Hf", 2.73, 0.23, -0.31], ["O", 1.57, 1.54, -1.9], ["O", -0.69, -1.56, -2.45], ["Hf", 0.31, 2.92, -0.7], ["Zr", 0.28, 0.27, -3.0], ["O", -0.7, -1.55, 2.88], ["O", 1.3, -3.5, 0.67]], "0": [["O", -0.99, -1.9, 0.11], ["O", -0.45, 1.63, -1.33], ["O", 1.93, -0.49, 1.03], ["O", -1.09, 1.47, 1.41], ["Hf", 0.76, -2.16, -0.91], ["Hf", -2.25, 0.92, -0.45], ["Zr", 0.74, 0.74, 2.36], ["O", 1.71, 2.0, 0.67], ["O", -0.23, -1.21, -2.54], ["O", 2.19, -0.66, -1.77], ["O", -0.24, -1.14, 2.77], ["Hf", 3.07, 0.66, -0.37], ["Zr", 0.71, 0.67, -3.02], ["Zr", -1.94, -1.88, 1.93], ["O", -3.24, -0.51, 0.81], ["O", 2.05, 1.93, -1.92]], "-2": [["O", -1.66, 1.06, 1.36], ["Zr", 2.36, -0.31, 0.27], ["O", 1.1, 0.41, 2.12], ["Zr", -0.71, 2.48, -0.09], ["Hf", -0.45, -0.37, -2.52], ["O", -2.02, 1.08, -1.3], ["O", 1.21, -2.25, 0.73], ["O", -1.61, -1.5, 1.51], ["O", -2.08, -1.53, -1.22], ["Zr", -0.63, -2.8, -0.12], ["Zr", -2.99, -0.24, 0.23], ["Hf", -0.65, -0.26, 2.94], ["O", 0.15, -2.52, -1.97], ["O", 1.06, 2.95, 0.84], ["O", 1.5, -0.81, -2.94], ["O", 3.0, 1.05, -1.32]], "-3": [["Zr", 2.31, -0.4, 0.36], ["O", -1.61, 1.0, 1.46], ["Hf", -0.42, -0.46, -2.42], ["O", 1.13, 0.35, 2.22], ["O", -2.0, 1.03, -1.19], ["Zr", -0.65, 2.48, 0.02], ["O", -1.64, -1.57, 1.64], ["Zr", -0.58, -2.8, -0.01], ["O", 1.31, -2.4, 0.83], ["O", -2.11, -1.59, -1.16], ["Zr", -2.93, -0.3, 0.33], ["Hf", -0.62, -0.33, 3.01], ["O", 0.16, -2.6, -1.91], ["O", 1.1, 2.96, 0.96], ["O", 1.54, -0.87, -2.84], ["O", 3.06, 0.97, -1.24]], "-4": [["Zr", 2.26, -0.51, 0.37], ["O", -1.6, 0.93, 1.47], ["Hf", -0.43, -0.55, -2.35], ["O", -2.02, 0.93, -1.18], ["Zr", -0.64, 2.46, 0.05], ["O", 1.12, 0.28, 2.26], ["Zr", -0.58, -2.84, 0.03], ["O", -1.69, -1.68, 1.69], ["Zr", -2.91, -0.39, 0.34], ["O", -2.15, -1.69, -1.15], ["O", 1.34, -2.53, 0.84], ["Hf", -0.63, -0.43, 3.0], ["O", 0.14, -2.69, -1.88], ["O", 1.06, 2.94, 1.02], ["O", 1.52, -0.96, -2.8], ["O", 3.11, 0.87, -1.24]]}}}, "notes": {"on all the methods": ["Charges from +4 to −4 were calculated, in a supercell of 96 atoms whose images lie 10.5 Å apart. There, at one mean-value k-point, away from Γ, VASP relaxed 330 defect structures with PBEsol, and then, with r²SCAN, the best at each charge that the defect held. A relaxation stops, often at its first step in the second functional, once it is predicted to gain under 4 meV more in the first or 8 meV in the second (16 after its first step), and that gain is counted. One that runs out of steps may have up to 50 meV left. The size correction (after Kumagai and Oba) uses a static permittivity of 20 to 26 by axis. Of the structures in PBEsol, 216 began from random places, at charges of +4, +3, +2, +1, 0, −1, −2, −3 and −4, and six of these came to no usable end. An earlier best structure at each such charge was also relaxed further in PBEsol, towards a tolerance of 0.2 meV. Where PBEsol left other forms near the best there, the lowest few were relaxed in r²SCAN too. Last, 16 in PBEsol began from the best structure of a nearby charge, which led to a lower state at a charge of −2. That stage, with its finds carried to nearby charges, lowered the first supercell's own state by 0.11 eV at −1 and 0.43 eV at −2. Since the first supercell's size can decide between close structures, two more of them, at a charge of +4, were relaxed in r²SCAN in a larger one too. No clearly lower state came of that.", "No charge more positive than +4 was calculated, though it may reach one, so a level may be missing, and the formation energy too high.", "Only its likeliest places and some random ones were calculated, so a lower one may have been missed.", "A guest that takes a host atom's site, and leaves that atom between the others, can count as this defect too, but the search often misses such forms. The values aren't compared with those of the two as separate defects, which may cost less.", "At a charge of −4 it has in effect taken one O's site in the first supercell, so the atom without a site is the host's.", "Only the nearest neighbours are listed, so longer bonds may be left out.", "Every value leaves out spin–orbit coupling, which in r²SCAN narrows the host's gap by 0.03 eV (1%).", "The host was relaxed with its symmetry kept. On a coarser k-mesh that both codes took, VASP's gap with the supercell's PAW files differs from our DFT code's in HSE06 by −0.027 eV (−0.5%), and in DD-RSH-CAM by −0.045 eV (−0.7%). The conduction-band bottom is set by our DFT code's gap, so depths below it from VASP's cells would change by as much against VASP's own.", "DD-RSH-CAM's share of exact exchange comes from the electronic permittivity in r²SCAN, and wasn't made self-consistent. Fitted to the screening in the random-phase approximation on r²SCAN's bands, its inverse range is 1.51 Å⁻¹.", "The search can still miss a lower structure. In 91 settled defects of a random sample, twelve further random starting structures at each charge that they held lowered the least energy at some Fermi level by over 0.1 eV in 11, in r²SCAN's first supercell. The median of those falls was 0.4 eV (17% of the gap), and the largest 1.9 eV. Counting unstable charges too, 27 of 424 states fell by over 0.1 eV. This record's search had one more round than was tested there, and how often that still misses a structure wasn't measured.", "At a charge of −1 and −2, the search's last stage replaced its earlier state, for a gain of under 0.5 eV. That earlier state could still be the lower in a larger supercell or a hybrid.", "To scale any error here, 0.1 eV is 1.8% of this crystal's gap in HSE06. The tests and other runs of ours that the methods' notes cite mostly used earlier builds of the programs."], "on r²SCAN": ["Aligned by the mean electrostatic potential, HSE06's valence-band top lies 0.73 eV below r²SCAN's, and its conduction-band bottom 0.41 eV above r²SCAN's, whose gap is 4.57 eV with the supercell's settings. Unless it is said below, a deep level stays put while those edges move, so its depth changes by that edge's shift.", "With r²SCAN, VASP also relaxed the states that are stable or nearly so in a larger supercell, of 192 atoms whose images lie 14.3 Å apart, and corrected them likewise. That changed their energies by +0.56 eV at +4, +0.13 eV at +3, +0.01 eV at +2, −0.03 eV at +1, −0.05 eV at 0, −0.10 eV at −1, −0.14 eV at −2, −0.14 eV at −3 and −0.18 eV at −4. The results include those changes, while the structures and the relaxation that follows a capture are the first cell's. Any other charge takes the change of the nearest one that was repeated. Counting from the valence-band top, the first cell alone gave (+4/+2) at 1.50 eV; (+2/+1) at 2.56 eV; (+1/0) at 2.79 eV; (0/−2) at 4.41 eV; (−2/−3) at 5.02 eV; (−3/−4) at 5.18 eV. A still larger cell might move (+4/+3) and (+3/+2) by up to as much again, either way.", "The level (0/−2) takes more than one electron at once (negative U), and there the charge −1 lies 0.41 eV higher.", "At a charge of +2, it has 4 O at 1.95 to 2.02 Å. At a charge of +1, with one unpaired electron and 59% of the atoms' spin on one Pd, it has 5 O at 2.04 to 2.38 Å. At a charge of +3, with one unpaired electron and 71% of the atoms' spin on one Pd and one O, it has 6 O at 1.95 to 2.34 Å. At a charge of +4, it has 6 O at 1.95 to 2.01 Å, and 4 O atoms have moved 0.6 to 0.8 Å off their sites. At a charge of 0, it has 4 O at 2.14 to 2.30 Å, 2 Hf at 2.46 Å and 1 Zr at 2.58 Å, and one O atom has moved 0.8 Å away from it.", "At a charge of +1 the defect can capture an electron from the conduction-band bottom, which frees 2.93 eV. The atoms then move, by 8.5 amu^½ Å in mass-weighted distance, and give 1.33 eV to phonons, so the emission peaks at 1.60 eV. Of that relaxation, 0.29 eV is the correction for the cell's size, mostly for the ions' polarisation beyond it. The motion and its forces are only those within the cell. By the forces that set off that motion, the phonons' mean energy is 52 meV. That makes the band 0.62 eV wide at half its height in the cold, and 0.71 eV at 300 K. The two states' parabolas cross 0.48 eV up, which is the classical barrier to capture without light. Any error in HSE06's gap passes into these energies. Stiff modes rule the phonons' mean energy, and far softer ones the atoms' motion, so that Huang–Rhys factor can't be trusted. This isn't the light of a transition within Pd's own d or f shells, which wasn't calculated. The electron is taken from its band's edge, though by this method it first traps itself in this crystal, by 0.38 eV, which would lower the zero-phonon line by as much. In our tests of an earlier version of this method in GaN, emission peaks were 0.15 to 0.9 eV too low, or 4 to 26% of its gap.", "Where Pd has a partly filled d or f shell, its levels are less sure, since r²SCAN misplaces such a shell.", "With the Fermi level less than 0.62 eV above the valence-band top its energy is below zero, so it would form until it had pushed the Fermi level back.", "The size correction reaches 1.8 eV in the first supercell, so the energy at a charge of +4 is less sure. The charges +3 and −3 are stable by 0.06 eV at most, which is within this method's error, so they may not all be stable. Its structure at a charge of −2, −3 and −4 isn't described here, and may differ by bonds that are broken or made. HSE06 often makes so wide a gap too narrow, by a few tenths of an eV or, in the widest, by over 2 eV, so levels may lie further from one edge or both than is given, and one just inside the true gap may be missed. The edges' error also passes into the formation energies of charged states, and of those with a shallow or localised carrier.", "The chemical potentials rest on energies at 0 K in r²SCAN, by our DFT code, of the elements, the host and any competing phases, each relaxed within its symmetry and searched for lower magnetic states in small cells. Those phases were picked from lists of known and predicted crystals by earlier calculations and learned potentials' estimates, so one may have been missed. Unmeasured cells that seem to be only the host with a little of the guest weren't counted."], "on HSE06": ["Our DFT code then relaxed the perfect cell and nine of the defect's structures in HSE06, on the same lattice. The perfect cell's atoms moved by up to 0.02 Å, which gained 0.13 eV, and the defect's structures were given the same moves beforehand. The valence-band top and the gap of 5.74 eV are HSE06's by our DFT code for the crystal's own cell, whose atoms were relaxed likewise, but on a k-mesh and with its symmetry kept. That widened the gap by 0.03 eV.", "At each structure's end our DFT code searched for a lower electronic state, with the net spin free. The atoms were held in that search, so it can miss a state that is lower only once they have moved. For the states that count it found none more than 0.03 eV lower.", "With r²SCAN, VASP also relaxed the states that are stable or nearly so in a larger supercell, of 192 atoms whose images lie 14.3 Å apart, and corrected them likewise. That changed their energies by +0.56 eV at +4, +0.13 eV at +3, +0.01 eV at +2, −0.03 eV at +1, −0.05 eV at 0, −0.10 eV at −1, −0.14 eV at −2, −0.14 eV at −3 and −0.18 eV at −4. HSE06 wasn't run in that cell, and its energies at those charges are given the same changes. A still larger cell might move a level by up to as much again, either way. Any other charge takes the change of the nearest one that was repeated.", "As the Fermi level rises through the gap, the defect's charge goes from +4 to +2, then +1, then 0, then −2, then −3, then −4. (+4/+2) lies 1.18 eV above the valence-band top and 4.55 eV below the conduction-band bottom. It takes more than one electron at once, but there the charge +3 lies 0.07 eV higher, so near that a negative U isn't shown. (+2/+1) lies 2.52 eV above the valence-band top and 3.22 eV below the conduction-band bottom. (+1/0) lies 2.94 eV above the valence-band top and 2.80 eV below the conduction-band bottom. (0/−2) lies 4.48 eV above the valence-band top and 1.25 eV below the conduction-band bottom. It takes more than one electron at once (negative U), and there the charge −1 lies 0.45 eV higher. (−2/−3) lies 5.16 eV above the valence-band top and 0.58 eV below the conduction-band bottom. (−3/−4) lies 5.21 eV above the valence-band top and 0.52 eV below the conduction-band bottom.", "Counting from the valence-band top, the study from r²SCAN's energies, in HSE06's gap of 5.71 eV on r²SCAN's structure, has (+4/+3) at 1.21 eV; (+3/+2) at 1.24 eV; (+2/+1) at 2.53 eV; (+1/0) at 2.78 eV; (0/−2) at 4.36 eV; (−2/−3) at 5.02 eV; (−3/−4) at 5.14 eV.", "At a charge of +2, it has 4 O at 1.94 to 2.01 Å. At a charge of +1, with one unpaired electron and 61% of the atoms' spin on one Pd, it has 5 O at 2.03 to 2.37 Å. At a charge of +4, it has 6 O at 1.93 to 1.98 Å, and 3 O atoms have moved 0.6 to 0.8 Å off their sites. At a charge of 0, it has 4 O at 2.15 to 2.30 Å, 2 Hf at 2.46 to 2.49 Å and 1 Zr at 2.57 Å, and one O atom has moved 0.8 Å away from it. At a charge of −2, it has 6 O at 2.38 to 2.86 Å, 3 Zr at 2.39 to 2.87 Å and 1 Hf at 2.61 Å, and one O atom has moved 2.9 Å away from it.", "The defect's own relaxation in HSE06 gained 0.06 eV at +4, 0.04 eV at +3, 0.03 eV at +2, 0.01 eV at +1, 0.02 eV at 0, 0.02 eV at −1, 0.02 eV at −2, 0.02 eV at −3 and 0.03 eV at −4.", "At a charge of 0 the defect can capture a hole from the valence-band top, which frees 2.94 eV. The atoms then move, by 8.5 amu^½ Å in mass-weighted distance, and give 1.65 eV to phonons, so the emission peaks at 1.29 eV. Of that relaxation, 0.30 eV is the correction for the cell's size, mostly for the ions' polarisation beyond it. The motion and its forces are only those within the cell. By the forces that set off that motion, the phonons' mean energy is 42 meV. That makes the band 0.62 eV wide at half its height in the cold, and 0.75 eV at 300 K. The two states' parabolas cross 0.25 eV up, which is the classical barrier to capture without light. Any error in HSE06's gap passes into these energies. Stiff modes rule the phonons' mean energy, and far softer ones the atoms' motion, so that Huang–Rhys factor can't be trusted. This isn't the light of a transition within Pd's own d or f shells, which wasn't calculated. This hybrid's light, as it's calculated here, wasn't checked against measurement.", "Where Pd has a partly filled d or f shell, its levels are less sure, since its starting structures and spins come from semilocal functionals, and a hybrid too can misplace such a shell.", "The charge −3 is stable by only 0.02 eV, which is within this method's error, so it may not be stable at all. HSE06 often makes so wide a gap too narrow, by a few tenths of an eV or, in the widest, by over 2 eV, so levels may lie further from one edge or both than is given, and one just inside the true gap may be missed.", "At a charge of −2 it has pushed one O so far that it may have taken that atom's site, and left that atom as the interstitial. The two may then cost less apart."], "on DD-RSH-CAM": ["Our DFT code then relaxed the perfect cell and nine of the defect's structures in DD-RSH-CAM, on the same lattice. The perfect cell's atoms moved by up to 0.06 Å, which gained 0.25 eV, and the defect's structures were given the same moves beforehand. The valence-band top and the gap of 6.72 eV are DD-RSH-CAM's by our DFT code for the crystal's own cell, whose atoms were relaxed likewise, but on a k-mesh and with its symmetry kept. That widened the gap by 0.06 eV. DD-RSH-CAM's share of exact exchange falls from 100% at short range to 20% at long range, which is the inverse of the crystal's electronic permittivity, and is half way between at 0.3 Å. Where a band edge is made of d levels whose shell isn't full, DD-RSH-CAM's gap can be far too wide: by 1 to 3 eV in the monoxides from MnO to NiO (Liu et al., 2020, J. Phys.: Condens. Matter 32, 015502). In our tests it is 0.7 eV too wide in TiO₂, whose shell is empty, and in LiCoO₂, whose cobalt has no moment, it is 6.5 eV where HSE06 gives 4.2.", "At each structure's end our DFT code searched for a lower electronic state, with the net spin free. The atoms were held in that search, so it can miss a state that is lower only once they have moved. For the states that count it found none more than 0.03 eV lower.", "With r²SCAN, VASP also relaxed the states that are stable or nearly so in a larger supercell, of 192 atoms whose images lie 14.3 Å apart, and corrected them likewise. That changed their energies by +0.56 eV at +4, +0.13 eV at +3, +0.01 eV at +2, −0.03 eV at +1, −0.05 eV at 0, −0.10 eV at −1, −0.14 eV at −2, −0.14 eV at −3 and −0.18 eV at −4. DD-RSH-CAM wasn't run in that cell, and its energies at those charges are given the same changes. A still larger cell might move a level by up to as much again, either way. Any other charge takes the change of the nearest one that was repeated.", "As the Fermi level rises through the gap, the defect's charge goes from +4 to +2, then +1, then 0, then −2, then −3, then −4. (+4/+2) lies 1.80 eV above the valence-band top and 4.92 eV below the conduction-band bottom. It takes more than one electron at once, but there the charge +3 lies 0.02 eV higher, so near that a negative U isn't shown. (+2/+1) lies 3.06 eV above the valence-band top and 3.66 eV below the conduction-band bottom. (+1/0) lies 3.77 eV above the valence-band top and 2.95 eV below the conduction-band bottom. (0/−2) lies 5.16 eV above the valence-band top and 1.56 eV below the conduction-band bottom. It takes more than one electron at once (negative U), and there the charge −1 lies 0.42 eV higher. (−2/−3) lies 5.84 eV above the valence-band top and 0.88 eV below the conduction-band bottom. (−3/−4) lies 5.90 eV above the valence-band top and 0.83 eV below the conduction-band bottom.", "Counting from the valence-band top, the study from r²SCAN's energies, in HSE06's gap of 5.7 eV, has (+4/+3) at 1.21 eV; (+3/+2) at 1.24 eV; (+2/+1) at 2.53 eV; (+1/0) at 2.78 eV; (0/−2) at 4.36 eV; (−2/−3) at 5.02 eV; (−3/−4) at 5.14 eV. That puts (+4/+3) 4.49 eV, (+3/+2) 4.47 eV, (+2/+1) 3.18 eV, (+1/0) 2.93 eV, (0/−2) 1.34 eV, (−2/−3) 0.69 eV and (−3/−4) 0.57 eV below HSE06's conduction-band bottom.", "At a charge of +2, it has 4 O at 1.94 to 2.00 Å. At a charge of +1, with one unpaired electron and 63% of the atoms' spin on one Pd, it has 5 O at 2.05 to 2.38 Å. At a charge of +4, it has 6 O at 1.93 to 1.97 Å, and 3 O atoms have moved 0.6 to 0.8 Å off their sites. At a charge of 0, it has 4 O at 2.15 to 2.30 Å, 2 Hf at 2.47 Å and 1 Zr at 2.56 Å, and one O atom has moved 0.8 Å away from it. At a charge of −2, it has 3 Zr at 2.39 to 2.89 Å, 6 O at 2.39 to 2.86 Å and 1 Hf at 2.60 Å, and one O atom has moved 2.9 Å away from it.", "The defect's own relaxation in DD-RSH-CAM gained 0.20 eV at +4, 0.15 eV at +3, 0.11 eV at +2, 0.04 eV at +1, 0.04 eV at 0, 0.06 eV at −1, 0.08 eV at −2, 0.09 eV at −3 and 0.11 eV at −4.", "At a charge of +2 the defect can capture an electron from the conduction-band bottom, which frees 3.66 eV. The atoms then move, by 2.7 amu^½ Å in mass-weighted distance, and give 1.43 eV to phonons, so the emission peaks at 2.23 eV. Of that relaxation, 0.30 eV is the correction for the cell's size, mostly for the ions' polarisation beyond it. The motion and its forces are only those within the cell. By the forces that set off that motion, the phonons' mean energy is 75 meV, and so the Huang–Rhys factor is 19. That makes the band 0.77 eV wide at half its height in the cold, and 0.81 eV at 300 K. The two states' parabolas cross 0.87 eV up, which is the classical barrier to capture without light. Any error in DD-RSH-CAM's gap passes into these energies. Stiff modes rule the phonons' mean energy, so the Huang–Rhys factor is a lower bound. This isn't the light of a transition within Pd's own d or f shells, which wasn't calculated. This hybrid's light, as it's calculated here, wasn't checked against measurement.", "Where Pd has a partly filled d or f shell, its levels are less sure, since its starting structures and spins come from semilocal functionals, and a hybrid too can misplace such a shell.", "The charge −3 is stable by only 0.03 eV, which is within this method's error, so it may not be stable at all.", "At a charge of −2 it has pushed one O so far that it may have taken that atom's site, and left that atom as the interstitial. The two may then cost less apart."]}, "run_times": ["HSE06 single point, with a search for lower states, in our DFT code, 2 runs (96 to 97 atoms): 774 to 2,312 s each on 8 vCPUs (AMD EPYC, Intel Xeon).", "HSE06 relaxation, with a search for lower states, in our DFT code, 10 runs (96 to 97 atoms): 505 to 3,716 s each on 8 vCPUs (AMD EPYC, Intel Xeon).", "HSE06 band edges of the host in our DFT code (12 atoms): 17 s on 16 vCPUs (AMD EPYC).", "HSE06 relaxation of the host's own cell in our DFT code (12 atoms): 60 s on 8 vCPUs (Intel Xeon).", "HSE06 band edges of the host in our DFT code (12 atoms): 54 s on 8 vCPUs (Intel Xeon).", "DD-RSH-CAM single point, with a search for lower states, in our DFT code, 2 runs (96 to 97 atoms): 1,252 to 3,411 s each on 8 vCPUs (AMD EPYC, Intel Xeon).", "DD-RSH-CAM relaxation, with a search for lower states, in our DFT code, 10 runs (96 to 97 atoms): 1,147 to 7,517 s each on 8 vCPUs (AMD EPYC, Intel Xeon).", "DD-RSH-CAM band edges of the host in our DFT code (12 atoms): 31 s on 16 vCPUs (AMD EPYC).", "DD-RSH-CAM relaxation of the host's own cell in our DFT code (12 atoms): 119 s on 8 vCPUs (AMD EPYC).", "DD-RSH-CAM band edges of the host in our DFT code (12 atoms): 67 s on 8 vCPUs (AMD EPYC).", "HSE06 single point of a reference in our DFT code (1 atoms): 21 s on 8 vCPUs (AMD EPYC).", "r²SCAN single point, with a search for lower states, in our DFT code, 9 runs (96 to 97 atoms): 56 to 378 s each on 8 vCPUs (AMD EPYC, Intel Xeon).", "r²SCAN single point of a reference in our DFT code (1 atoms): 3 s on 8 vCPUs (AMD EPYC).", "G₀W₀ of the host in our DFT code (12 atoms): 27 s on 16 vCPUs (AMD EPYC).", "G₀W₀ of a doped supercell in our DFT code, 5 runs (97 atoms): 117 to 276 s each on 16 vCPUs (AMD EPYC, Intel Xeon)."]}